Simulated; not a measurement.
{"formula": "ZrNiZn2", "space_group": "Cmcm", "property": "orbital make-up of the electronic states", "method": {"name": "r²SCAN, with Löwdin's projections of the states", "program": "our DFT code", "known_error": "In our tests on 61 crystals, our DFT code and VASP agreed within 0.05 eV on a centre and 1 point on a share nine times in ten, but another choice of orbitals often changes a share by 10 to 60% of itself, and typically moves a centre by 0.1 eV, or by 0.3 for an early metal's d and 0.7 for a metal's p."}, "notes": ["Our DFT code projects the states on free atoms' orbitals, made orthogonal by Löwdin's method, and our own script averages over energy, so counts and shares are approximate.", "A shell's centre is the mean energy of the middle 80% of its filled states, over all its element's atoms, and its marks are the means around their 10% and 90% points. Its count includes its share of the bonds, so a formally empty shell has one too.", "In our tests against measurement (in arXiv:1505.05245 and arXiv:2007.11150), r²SCAN put the d states of Zn and Cd 1.6 to 3.2 eV too high.", "Energies are from the Fermi level, and states are counted down to −12 eV, or −17 for Zr 4d and Zn 3d. A shell may have gaps between its marks, so its centre is a mean and needn't be a level. Weight in a distant band can pull a mark far out, and the centre too.", "Densities of states are of both spins, and are converged to about 5%, except beside narrow peaks and in dips. Those at the Fermi level are averaged over about 0.1 eV, so beside a steep edge they take in its tail.", "The rest of the states lies in shells that aren't named, such as most elements' outer s, or in no orbital, as between the atoms. Most metals' empty p shells aren't projected on, so their neighbours' counts and shares take in part of that weight."], "values": {"filled_shells": {"Zr 4d": {"electrons_per_atom": 3.5, "centre_eV": -2.2, "lower_mark_eV": -5.8, "upper_mark_eV": -0.3}, "Ni 3d": {"electrons_per_atom": 9.0, "centre_eV": -2.08, "lower_mark_eV": -3.1, "upper_mark_eV": -1.1}, "Zn 3d": {"electrons_per_atom": 9.9, "centre_eV": -7.37, "lower_mark_eV": -7.7, "upper_mark_eV": -6.9}}, "states_at_the_fermi_level_per_eV_per_atom": 0.6, "mean_states_per_eV_per_atom_in_ranges_from_the_fermi_level": {"−1.5 to 0 eV": 0.7, "−0.3 to 0 eV": 0.61, "0 to 0.3 eV": 0.56, "0 to 1.5 eV": 0.48}, "shares_at_the_fermi_level_percent": {"Zr 4d": 50, "Ni 3d": 16, "Zn 3d": 1, "the rest": 32}, "states_at_the_fermi_level_per_eV_per_atom_of_its_element": {"Zr 4d": 1.2, "Ni 3d": 0.38, "Zn 3d": 0.017}}, "structure": {"cell": {"a": 4.006, "b": 8.93, "c": 6.722}, "sites": [["Zr", "4c", 0, 0.0715, 0.25], ["Ni", "4c", 0, 0.7831, 0.25], ["Zn", "8f", 0, 0.3624, 0.0548]], "relaxed_in": "r²SCAN", "starting_structure": "a calculated one from the Alexandria database"}, "ground_state": {"method": "r²SCAN", "program": "our DFT code", "energy_above_hull_meV_per_atom": 23, "magnetic_order": "none"}, "notes_on_the_results": {"notes": ["Within 1.5 eV of the Fermi level the density of states, per eV and atom and averaged over about 0.1 eV, is highest (1.40) at the lower end of that range. Within 1.5 eV of the Fermi level it is lowest (0.22) at +0.85 eV."]}, "run_times": {"this_property": ["Our DFT code, r²SCAN single point with density of states (8 atoms, 600 k-points, 3,240-point k-mesh for the density of states): 28 s on 16 vCPUs (AMD EPYC)."]}}